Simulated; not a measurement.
{"film": "fluorosilicate glass (SiOF) with 7% F", "guest": "Li", "charge": "+1", "method": "Plane-wave PAW DFT in our DFT code, at Γ, in fixed periodic cells with one added atom of the guest. Many starts were proposed by a learned potential, and r²SCAN found every structure here, with a cutoff of 330 eV, coarse grids and a held total spin. Energies are single points at those structures, with a free spin and the program's search for lower electronic states, in r²SCAN, r²SCAN+rVV10 and PBEsol at 570 eV, and in HSE06 and DD-PBE0 at 510 eV. (The cutoffs are smooth, and the program's warnings quote their upper ends, 10% higher.) Another method may prefer another site, spin or path than r²SCAN's. DD-PBE0 is PBE0 with 1/ε∞ of exact exchange, here 0.48. A full shell with a wide gap was tested for a magnetic state only in r²SCAN. There is no spin–orbit coupling, and no thermal or zero-point term. A cell's highest filled and lowest empty Kohn–Sham levels are given where they lie at the guest, shifted for its images, which can put them outside the gap.", "cells": "The film is modelled by 5 periodic cells, with no surface, which were chosen from 12 for a low energy and a wide gap. Each was built from chosen groups, with no dangling bond, by Wooten, Winer and Weaire's bond switching on our own rough springs, at a chosen 2.1 g/cm³, so its chemistry is assumed, and a deposited film has more defects. The learned potential PET-MAD-S 1.6 then relaxed each, with or without a brief anneal, and kept whichever of 50 or more local disturbances lowered it, and r²SCAN+rVV10 relaxed it to zero stress. This record uses 3 of them.", "check_against_measurements": "This film and charge haven't been checked. In the method's main check, which it missed, singly charged ions' barriers in SiO₂ and As₂Se₃ were about a quarter too low. Six looser comparisons were from 56% too low to 31% too high, and four disputed or doubtful measurements were missed by factors of 2 to 9.", "known_errors": "Cells' barriers scatter by a median 21% of their mean. A missed chain leaves a barrier too high, and a missed site too low. Searched twice as hard from another seed, 11 barriers under 2.8 eV moved by a mean of 7% (37% at worst). Higher ones are usually too high: 11 moved by a mean of 12% (39% at worst), mostly downwards. The RPA, at r²SCAN's structures, differed from 113 full shells' barriers by a mean of 4%, and VASP's r²SCAN from 14 barriers by 1%. In cells four times as large, 9 barriers at charge +1 moved by a mean of 1.4%, and 3 other saddles weren't found again. Real films have rarer and deeper traps, and other defects, than a few small cells do.", "film_alone": {"atoms_in_a_cell": {"Si": 36, "F": 8, "O": 68}, "density_g_per_cm3": 2.2, "r²SCAN_permittivity_at_Γ_as_a_median_of_three_cells": {"static": 3.58, "optical": 2.07}, "gap_at_Γ_eV": {"r²SCAN": 6.57, "r²SCAN+rVV10": 6.45, "PBEsol": 5.86, "HSE06": 7.68, "DD-PBE0": 10.86}}, "definitions": "A cell's barrier is the highest top on the lowest chain of hops found that takes the guest from its lowest site to a site at least 10 Å away, and counts from the lowest site. The search, in r²SCAN, pulled the guest from the low sites in many directions, ran elastic bands between some of them, converged the saddles that mattered, and relaxed to both sides of each. The other methods were run only at the first site and r²SCAN's one or two highest tops, so they can miss their own highest. It's that atom's own barrier, with no field and no other defect. The charge is the whole cell's, and the barrier has no correction for its images. The film's strain energy is that of its atoms as they stand, with the guest taken away, over the untouched film. Its lasting change compares the last site with the first, each emptied and relaxed. Two of the film's atoms count as bonded up to 0.33 Å over their covalent radii's sum, unless both are Si, Ge, B or P and they share two or more N, O or C neighbours. A bond is listed as broken or made only if their distance also changes by over 0.5 Å, and a metal's contacts with metals, Si or Ge aren't listed.", "this_charge's_mean_energy_over_the_stablest_at_mid-gap_eV": {"r²SCAN": 0.0, "HSE06": 0.0}, "mean_barrier_eV": {"r²SCAN": 0.68, "r²SCAN+rVV10": 0.67, "PBEsol": 0.62, "HSE06": 0.68, "DD-PBE0": 0.7}, "methods_spread_percent_of_r²SCAN's": 12, "methods_agree_on_the_cells'_order": true, "rates": {"about": "log₁₀ of the rate a second of such a move, from each method's mean barrier, with an assumed prefactor of 10¹³ a second, no field, and the film and the charge unchanged. An error of 0.2 eV is 1.5 powers of ten at 400 °C.", "100 °C": {"r²SCAN": 3.8, "r²SCAN+rVV10": 4.0, "PBEsol": 4.6, "HSE06": 3.8, "DD-PBE0": 3.5, "r²SCAN's_slowest_and_fastest_cells": [2.5, 4.6]}, "400 °C": {"r²SCAN": 7.9, "r²SCAN+rVV10": 8.0, "PBEsol": 8.4, "HSE06": 7.9, "DD-PBE0": 7.8, "r²SCAN's_slowest_and_fastest_cells": [7.2, 8.3]}}, "by_cell": {"cell 1": {"search": "189 pulls and 6 bands met 46 sites and 25 converged saddles, in 5,854 force calls, of which the last 3,562 gained little or nothing.", "barrier_eV": {"r²SCAN": 0.78, "r²SCAN+rVV10": 0.78, "PBEsol": 0.71, "HSE06": 0.76, "DD-PBE0": 0.76, "RPA on r²SCAN's orbitals, at Γ only, with a screening cutoff of 400 eV": 0.76}, "r²SCAN": {"lowest_site": {"film's_bonds_changed": "none", "neighbours_Å": "F 1.94, O 2.03, O 2.03, O 2.15", "guest's_Bader_charge_e": 0.93, "cell's_moment_μB": 0, "film's_strain_energy_eV": 0.49, "atoms_within_3.6_Å_of_the_guest_xyz": "F 1.03 0.41 1.59; O -1.04 -1.55 0.79; O -1.44 1.23 -0.72; O 1.00 -1.79 -0.64; Si -0.13 -2.73 0.10; O -1.57 -0.67 -2.49; Si -2.01 0.87 -2.22; Si -2.03 2.41 0.30; Si -2.04 -1.54 2.09; O -0.75 3.18 0.84; Si 2.63 -1.96 -0.86; F -1.30 -0.69 3.19; Si 1.75 0.90 2.95; O -2.78 1.67 1.51"}, "highest_top": {"distance_from_the_lowest_site_Å": 8.0, "film's_bonds_changed_since_then": "none", "neighbours_Å": "O 1.93, O 1.94, O 2.49, O 2.54", "guest's_Bader_charge_e": 0.93, "cell's_moment_μB": 0, "film's_strain_energy_eV": 0.55, "atoms_within_3.6_Å_of_the_guest_xyz": "O -0.09 -1.42 1.31; O -1.07 0.74 -1.44; O -0.64 -1.76 -1.64; O -2.15 0.03 1.36; Si -1.80 -0.66 -1.92; Si -1.47 -1.18 2.20; Si 1.43 -1.89 1.74; Si -0.92 2.27 -2.01; O 2.17 -0.58 2.28; O 2.16 -2.39 0.38; O -3.06 -0.84 -0.93; O 0.66 2.43 -2.23; Si -3.45 0.07 0.37"}, "hops": [{"top_eV": 0.53, "neighbours_at_the_top_Å": "F 1.86, F 2.03, O 2.19, O 2.19", "next_site_eV": 0.23, "neighbours_there_Å": "F 1.92, O 1.99, O 2.02", "guest_moves_Å": 3.5, "film's_largest_move_Å": 0.3}, {"top_eV": 0.53, "neighbours_at_the_top_Å": "F 1.93, F 2.00, O 2.20, O 2.36", "next_site_eV": 0.14, "neighbours_there_Å": "F 1.87, F 1.88, F 1.94", "guest_moves_Å": 3.8, "film's_largest_move_Å": 0.6, "lesser_sites_passed": 1}, {"top_eV": 0.23, "neighbours_at_the_top_Å": "F 1.77, F 1.81, O 2.06", "next_site_eV": 0.09, "neighbours_there_Å": "F 1.85, F 1.86, O 2.05, O 2.18", "guest_moves_Å": 2.1, "film's_largest_move_Å": 0.3, "lesser_sites_passed": 1}, {"top_eV": 0.78, "neighbours_at_the_top_Å": "O 1.93, O 1.94, O 2.49, O 2.54", "next_site_eV": 0.63, "neighbours_there_Å": "O 1.95, O 2.08, O 2.12, O 2.34", "guest_moves_Å": 5.5, "film's_largest_move_Å": 0.3, "lesser_sites_passed": 2}, {"top_eV": 0.76, "neighbours_at_the_top_Å": "O 1.83, O 1.88, O 1.91", "next_site_eV": 0.42, "neighbours_there_Å": "O 1.95, O 2.03, O 2.15, O 2.36, O 2.38, O 2.53", "guest_moves_Å": 2.3, "film's_largest_move_Å": 0.3}], "film's_bonds_changed_at_the_end": "none", "lasting_change_in_the_film_eV": 0.0}}, "cell 2": {"search": "317 pulls and 22 bands met 51 sites and 23 converged saddles, in 7,423 force calls, of which the last 3,759 gained little or nothing.", "barrier_eV": {"r²SCAN": 0.62, "r²SCAN+rVV10": 0.61, "PBEsol": 0.57, "HSE06": 0.65, "DD-PBE0": 0.68}, "r²SCAN": {"lowest_site": {"film's_bonds_changed": "none", "neighbours_Å": "O 1.96, F 1.96, O 2.02", "guest's_Bader_charge_e": 0.93, "cell's_moment_μB": 0, "film's_strain_energy_eV": 0.48, "atoms_within_3.6_Å_of_the_guest_xyz": "O -1.36 -1.16 0.79; F 1.05 -0.91 -1.37; O 1.56 0.89 0.92; O -2.58 0.52 -0.64; F -0.27 0.72 2.61; Si -2.88 -0.70 0.37; Si 1.30 0.96 2.55; Si -0.93 -2.45 1.72; O 0.52 -2.12 2.30; Si 2.97 1.14 0.09; Si 1.29 -1.00 -2.97; O 2.60 1.69 -1.37"}, "highest_top": {"distance_from_the_lowest_site_Å": 7.4, "film's_bonds_changed_since_then": "none", "neighbours_Å": "O 1.98, F 2.01, O 2.17, O 2.39", "guest's_Bader_charge_e": 0.93, "cell's_moment_μB": 0, "film's_strain_energy_eV": 0.65, "atoms_within_3.6_Å_of_the_guest_xyz": "O 1.66 0.45 0.99; F -0.94 -1.72 -0.43; O -2.08 0.44 -0.46; O -0.23 1.49 -1.85; Si -2.43 -1.13 -0.22; F -1.04 0.73 2.44; O 2.06 -1.95 0.15; Si 1.84 2.08 0.81; Si -1.86 1.43 -1.76; Si 2.59 -0.88 1.23; O 0.41 2.76 1.21; O 2.07 2.24 -0.76; Si 1.25 2.13 -2.15; O -2.80 -1.55 1.26"}, "hops": [{"top_eV": 0.46, "neighbours_at_the_top_Å": "F 1.90, O 1.96, O 2.29", "next_site_eV": 0.24, "neighbours_there_Å": "F 1.88, O 2.09, F 2.10, O 2.12", "guest_moves_Å": 4.6, "film's_largest_move_Å": 1.0}, {"top_eV": 0.62, "neighbours_at_the_top_Å": "O 1.98, F 2.01, O 2.17, O 2.39", "next_site_eV": 0.37, "neighbours_there_Å": "F 1.90, O 2.02, O 2.03", "guest_moves_Å": 5.1, "film's_largest_move_Å": 0.7, "lesser_sites_passed": 2}, {"top_eV": 0.52, "top_is": "a site with next to no barrier beside it", "neighbours_at_the_top_Å": "O 2.04, O 2.15, O 2.43", "next_site_eV": 0.52, "neighbours_there_Å": "O 2.04, O 2.15, O 2.43", "guest_moves_Å": 1.5, "film's_largest_move_Å": 0.2}], "film's_bonds_changed_at_the_end": "none", "lasting_change_in_the_film_eV": 0.0}}, "cell 3": {"search": "195 pulls and 21 bands met 39 sites and 13 converged saddles, in 4,965 force calls, of which the last 3,592 gained little or nothing.", "barrier_eV": {"r²SCAN": 0.63, "r²SCAN+rVV10": 0.63, "PBEsol": 0.57, "HSE06": 0.62, "DD-PBE0": 0.67}, "r²SCAN": {"lowest_site": {"film's_bonds_changed": "none", "neighbours_Å": "F 1.93, F 1.94, O 2.10, O 2.10", "guest's_Bader_charge_e": 0.93, "cell's_moment_μB": 0, "film's_strain_energy_eV": 0.51, "atoms_within_3.6_Å_of_the_guest_xyz": "F -0.69 1.25 -1.30; F -0.40 0.65 1.78; O 1.11 -1.13 -1.39; O -1.12 -1.72 -0.44; Si -0.12 -2.20 -1.64; O 2.14 2.06 0.84; O -2.95 -0.49 0.91; Si -2.68 -1.85 0.08; O 3.03 0.61 -1.11; Si 2.70 -0.84 -1.71; Si -2.02 2.07 -1.66; Si -0.29 1.39 3.22"}, "highest_top": {"distance_from_the_lowest_site_Å": 4.5, "film's_bonds_changed_since_then": "none", "neighbours_Å": "O 1.84, O 1.95, O 1.99", "guest's_Bader_charge_e": 0.91, "cell's_moment_μB": 0, "film's_strain_energy_eV": 0.62, "atoms_within_3.6_Å_of_the_guest_xyz": "O -1.68 -0.50 0.58; O 1.14 -0.31 -1.55; O 1.04 1.70 -0.13; Si 2.17 0.77 -0.87; F -0.51 -2.72 0.43; Si -1.93 -2.09 0.22; O 0.59 0.03 2.81; Si -2.56 0.71 1.30; O 3.00 0.05 0.28; O -2.35 2.03 0.39; Si 0.62 -0.32 -3.13; Si 1.07 2.93 0.96; O -0.77 0.47 -3.19; O 0.09 2.54 2.19; Si -0.37 1.30 3.11; O -1.91 0.93 2.76; O -2.34 -2.24 -1.32"}, "hops": [{"top_eV": 0.63, "neighbours_at_the_top_Å": "O 1.84, O 1.95, O 1.99", "next_site_eV": 0.22, "neighbours_there_Å": "O 2.01, O 2.04, O 2.17, O 2.19, O 2.37", "guest_moves_Å": 5.8, "film's_largest_move_Å": 0.3, "lesser_sites_passed": 2}, {"top_eV": 0.45, "neighbours_at_the_top_Å": "O 1.90, O 1.98, O 2.01", "next_site_eV": 0.38, "neighbours_there_Å": "O 2.02, O 2.12, O 2.13, O 2.17", "guest_moves_Å": 3.2, "film's_largest_move_Å": 0.6, "lesser_sites_passed": 1}, {"top_eV": 0.57, "neighbours_at_the_top_Å": "O 1.95, O 1.99, O 2.06, O 2.28", "next_site_eV": 0.28, "neighbours_there_Å": "F 1.93, O 2.15, O 2.16, O 2.17, O 2.27", "guest_moves_Å": 2.9, "film's_largest_move_Å": 0.5}], "film's_bonds_changed_at_the_end": "none", "lasting_change_in_the_film_eV": 0.0}}}, "run_times": ["further relaxations at one charge, in r²SCAN at the searches' cutoff, in our DFT code, 3 runs (113 atoms): 1,123 to 1,454 s each on 8 vCPUs (AMD EPYC).", "a stretch of the search for hops, in r²SCAN at the searches' cutoff, in our DFT code, 10 runs (113 atoms): 1,600 to 7,404 s each on 8 vCPUs (AMD EPYC).", "single points in r²SCAN, with the search for lower states, in our DFT code, 7 runs (112 to 113 atoms): 155 to 404 s each on 8 vCPUs (AMD EPYC).", "single points in r²SCAN, then r²SCAN+rVV10, then PBEsol, with the search for lower states, in our DFT code, 9 runs (113 atoms): 72 to 205 s each on 8 vCPUs (AMD EPYC, Intel Xeon).", "single points in HSE06, then DD-PBE0, with the search for lower states, in our DFT code, 9 runs (113 atoms): 13 to 20 s each on one H200.", "relaxations of the film with the guest taken out, in r²SCAN at the searches' cutoff, in our DFT code, 3 runs (112 atoms): 166 to 219 s each on 4 vCPUs (AMD EPYC).", "single point with r²SCAN, then the RPA, in our DFT code, 3 runs (113 atoms): 45 to 53 s each on one H200.", "bands that could complete a lower chain, in r²SCAN at the searches' cutoff, in our DFT code (113 atoms): 33 s on one H100."]}